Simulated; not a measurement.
{"formula": "Sr3V2O6", "space_group": "P-1", "property": "altermagnetism and spin splitting", "method": {"name": "r²SCAN+U (U = 1 eV on V)", "program": "dft", "known_error": "Its classing of a given order agreed with a second analysis for all 137 antiferromagnets in our tests, so it is as sure as the calculated order and structure."}, "notes": ["These values belong to the calculated collinear order, which may well not be the real one, and another order would have others.", "The remaining notes are on the crystal's structure and ground state.", "In our tests on oxides, the gap in r²SCAN with a U missed measured ones by 0.5 eV on average, and was about as often too wide as too narrow.", "r²SCAN+U can choose the wrong magnetic order, or give one to a crystal that really has none.", "With a U, an order of the d orbitals can distort a crystal far more than it really does."], "caution": "The crystal's structure or ground state is in some doubt; see the notes after the results.", "structure": {"cell": {"a": 6.612, "b": 6.648, "c": 6.663, "alpha": 93.15, "beta": 93.22, "gamma": 93.22}, "sites": [["Sr", "2i", 0.117, 0.7449, 0.3833], ["Sr", "2i", 0.2485, 0.6149, 0.8854], ["Sr", "2i", 0.3819, 0.1181, 0.7536], ["V", "1a", 0, 0, 0], ["V", "1h", 0.5, 0.5, 0.5], ["V", "2i", 0.2519, 0.2447, 0.2533], ["O", "2i", 0.0227, 0.8972, 0.7106], ["O", "2i", 0.0973, 0.2864, 0.9686], ["O", "2i", 0.2128, 0.4044, 0.5339], ["O", "2i", 0.2886, 0.9688, 0.0971], ["O", "2i", 0.4005, 0.528, 0.2132], ["O", "2i", 0.4769, 0.7904, 0.6019]], "relaxed_in": "r²SCAN+U (U = 1 eV on V)", "starting_structure": "a guess, made by putting other elements into another crystal's structure, and relaxing or resizing it with learned potentials"}, "values": {"is_altermagnet": false, "largest_spin_moment_within_a_sphere_μB": 1.51}, "ground_state": {"method": "r²SCAN+U", "program": "dft", "energy_above_hull_meV_per_atom": 0, "magnetic_order": "antiferromagnetic"}, "notes_on_the_results": {"notes": ["In the calculated order, spins are parallel out to 5.42 Å, and opposed in all of the V2–V3 pairs at 5.60 Å and in all of the V1–V3 pairs at 5.61 Å. An element's sites are numbered as they come in the structure. The real crystal's pattern can be another.", "It isn't an altermagnet, since a translation takes one spin's atoms to the other's, which makes the two spins' bands the same at every k-point. None of the orders that were searched is one.", "The remaining notes are on the crystal's structure and ground state.", "The crystal's structure is within 0.1 Å of space group C2/c.", "The crystal's relaxation began in space group R-3c with 22 atoms in the primitive cell, and didn't keep that symmetry.", "The lowest calculated mixture of competing phases rests on the fitted energy of V, with which that metal's compounds are usually off by 0.1 eV for each of its atoms, and seldom by over 0.3. Alloys and other metal-rich compounds of V are left out in r²SCAN+U, and one of them might lower the mixture."]}}